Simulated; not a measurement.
{"step": "Co(iPr-dad)2* → Co(iPr-dad)* + iPr-dad*", "covered_by": "Co*, 32 in the cell, or 20.5 a nm²", "abbreviations": {"iPr-dad": "1,4-diisopropyl-1,4-diazabutadiene, C8H16N2"}, "face": "CoSi(100)", "about": "Part of a network of reactions for the thermal atomic layer deposition of CoSi on itself. The slab was cut from the crystal at rev-vdW-DF2's lattice (a = 4.419 Å), and is 7.5 Å thick, with its lowest 50% of atoms held and Co and Si outermost. In rev-vdW-DF2 it had the lowest surface energy, by only 1 to 3%, of 29 endings of 6 low-index faces that aren't polar, each in its smallest cell, at chemical potentials midway between those of the film's equilibria with its two neighbouring solids. In rev-vdW-DF2's tests of this slab with Cl, CO and an adatom, a finer k-mesh than the energies' moved an energy of adsorption by up to 0.008 eV (0.5%), a wider cell (where the site was the same) by 0.005 eV (0.3%), and more held layers by 0.01 eV (0.7%), where the percentages are of those energies' mean size. The clean slab has no moment in rev-vdW-DF2, but r²SCAN+rVV10 has a magnetic state that is 20 meV an atom lower, which isn't used.", "method": "Plane-wave PAW DFT in our DFT code. rev-vdW-DF2 made the structures and vibrations, from starts that learned potentials proposed, and r²SCAN+rVV10, optB88-vdW and RPBE are single points on those structures. optB88-vdW is close kin to rev-vdW-DF2, so their agreement shows little. RPBE has no dispersion, so it binds large fragments too weakly, to the slab and to each other. A star marks what is adsorbed. Energies are electronic, with no zero-point energy unless they say so. PET-MAD ran with D3 dispersion. The slab is Co64Si64, with its lowest 64 atoms held, in a cell of 1.56 nm² by 30 Å, with a dipole correction. Its k-mesh is 2×2 shifted for structures and 2×2 shifted for energies, which are extrapolated from a Gaussian smearing of 0.2 eV. Each energy had a search for lower electronic states. rev-vdW-DF2's also tested for a magnet, and the other methods have spin only where it found one. In a bond or a structure the slab's atoms are marked (s) and the layer's (l), and z is from the slab's highest atom under the layer alone. Atoms count as bonded within 1.22 times the sum of their covalent radii plus 0.1 Å, and hollows of different stacking aren't told apart. Wavenumbers are with the slab held still, so by the reduced mass the stretch of a bond to one of its atoms is too low, by up to about half where that atom is much the lighter. The layer is held still too, so the stretch of a heavy atom's bond to one of its light atoms can be several times too low. The layer serves as the surface. Its atoms stay near their places in the lowest arrangement found in which all touch the slab, and none of the slab's moves by over about 1.8 Å. Each energy is taken against that layer alone. Whatever the equation names is added to the whole layer. Whether such a layer would form, or last at a process's temperature, isn't tested here. Each reactant and product is at its lowest found, in a cell of its own with the whole layer. But Co(iPr-dad)2* was sought by landing the free molecule, so a lower form may lie behind a barrier. A path may pass through such a form, and the values still count from the given one.", "the_layer_alone_in_rev-vdW-DF2": {"copies_by_their_bonds": {"Co to 1 Co and 1 Si": 16, "Co to 2 Co and 3 Si": 8, "Co to 3 Co and 2 Si": 8}, "contacts_of_bonding_length_between_copies": {"Co–Co": 96}}, "search": "The learned potential PET-MAD began 64 scans, and refined the lowest. Another search began from a low pose of Co(iPr-dad)2* that DFT had relaxed. DFT tried only the lowest few paths, and a lower one may exist. Moves between sites are taken to be faster than the step.", "known_errors": ["Against 15 barriers of small molecules on Ru, Rh, Ir and NiAl, derived from measurements (three are those of functionals that match molecular beams, one of them RPBE), the mean absolute error was 0.41 eV (46% of the mean size) in rev-vdW-DF2, 0.50 (55%) in r²SCAN+rVV10, 0.35 (39%) in optB88-vdW and 0.16 (18%) in RPBE. On average rev-vdW-DF2 put the 7 from the gas 0.56 eV (77%) too low, the 5 splittings on the surface 0.29 eV (31%) too low and the 3 recombinations 0.28 eV (22%) too high. In rev-vdW-DF2, 29 differences between them of over 0.2 eV (0.87 on average) were 58% off, and 86% had the right sign. So rev-vdW-DF2 missed our pass mark (0.2 eV and 25%, with differences under 50% off and 85% right in sign). RPBE met it. Trends between faces are barely tested. No measured case had a halogen, a precursor or a large ligand, or was on Mo or a silicide.", "In all 26 whole reactions that were checked against tabulated enthalpies (of metal halides, carbonyls and RuO₄), all four methods put the way from the gaseous precursor to the film too far uphill, by a mean 1.6 to 1.9 eV a molecule (47% to 57% of the mean size). Their spread doesn't show this error, and how it's shared among the steps is unknown.", "That check is of clean faces. Among spectators only two values were checked, water's binding among O on Ru and CO's barrier to burning among O on Rh (with 0.44 of a layer, against the measured 0.5), and the mean absolute error was 0.18 eV (20% of the mean size) in rev-vdW-DF2, 0.33 (37%) in r²SCAN+rVV10, 0.18 (21%) in optB88-vdW and 0.27 (30%) in RPBE. These are too few for a pass.", "A lower arrangement may exist. A fragment that is no step's reactant has seldom had such a start.", "Of 161 random states and tops on covered faces, a search twice as long from another seed found one lower by over 0.1 eV for 29 (18%), by 1.12 eV at most, and only a higher one for 25. It found one for 1 of the 2 that had none.", "In 14 random cases with no spin in the narrower cells, VASP's r²SCAN+rVV10 gave the saddles' heights over their two ends within 0.008 eV of this program's on average (1.0% of their mean size), and 0.04 eV at worst."], "outcome": "The top is a saddle that was converged on DFT's forces, with a negative curvature along its mode. DFT relaxations from its two sides gave the structures before and after it. Those could stop at 0.05 eV/Å, so either may be a shelf and no true minimum.", "top_above_the_reactants_eV": {"covered": {"rev-vdW-DF2": 0.21, "r²SCAN+rVV10": 0.27, "optB88-vdW": 0.17, "RPBE": 0.13, "range": "0.14 eV, 72% of their mean size (0.10 eV without RPBE)"}, "clean": {"optB88-vdW": -0.3, "RPBE": 0.07}}, "top_above_the_free_molecule_eV": {"covered": {"rev-vdW-DF2": -4.44, "optB88-vdW": -4.33, "RPBE": 0.14, "range": "4.58 eV, 154% of their mean size (0.11 eV without RPBE)", "signs": "differ, but only by RPBE's"}, "clean": {"rev-vdW-DF2": -2.51, "optB88-vdW": -2.59, "RPBE": 0.83}}, "rise_of_the_top_from_the_clean_face_eV": {"rev-vdW-DF2": -1.93, "optB88-vdW": -1.73, "RPBE": -0.68, "range": "1.25 eV, 86% of their mean size (0.20 eV without RPBE)", "signs": "agree"}, "rates": {"about": "By transition-state theory, at kT/h over the highest in free energy of the top and the two sides, with no tunnelling, diffusion or count of equivalent paths. Where two fragments meet, a constant is per site, and is to be multiplied by both coverages. The adsorbate's atoms vibrate harmonically on a rigid slab, with imaginary modes and those under 50 cm⁻¹ raised to that, which understates the entropy of what is loosely bound. They leave out the layer's own vibrations and the entropy of its arrangements. The products apart have no energy here, so no rise to them is counted.", "°C": [200, 300, 400], "forward": {"rev-vdW-DF2_zero_point_change_to_the_top_eV": -0.03, "rev-vdW-DF2_prefactor_over_the_top_at_300_°C_per_s": "7.7e+12", "log10_rate_constant_per_s": {"rev-vdW-DF2": [10.9, 11.3, 11.5], "r²SCAN+rVV10": [10.2, 10.7, 11.0], "optB88-vdW": [11.3, 11.6, 11.8], "RPBE": [11.7, 11.9, 12.1], "range": [1.5, 1.2, 1.1], "range_without_RPBE": [1.1, 0.9, 0.8]}}, "from_the_gas": {"about": "Of an ideal gas that is trapped at every collision, and then either leaves or takes this step, on 15 sites a nm².", "collisions_per_site_and_s_at_10_Pa": [4400.0, 4000.0, 3700.0], "log10_chance_per_collision": {"rev-vdW-DF2": [0.0, 0.0, 0.0], "optB88-vdW": [0.0, 0.0, 0.0], "RPBE": [-9.7, -9.6, -9.4], "range": [9.7, 9.6, 9.4], "range_without_RPBE": [0.0, 0.0, 0.0]}}}, "in_rev-vdW-DF2": {"apart": {"Co(iPr-dad)2*": "Co to 5 Co; N to 2 Co (×2); C to 1 Co (×3); N to 1 Co (×2); C to 2 Co"}, "along_the_path": {"before": {"eV_against_the_top_on_the_structures_mesh": -0.22, "parting_Co1–N17_Å": 2.04, "bonded": "Co to 5 Co; N to 2 Co (×2); C to 1 Co (×3); N to 1 Co (×2); C to 2 Co"}, "top": {"eV_against_the_top_on_the_structures_mesh": 0.0, "parting_Co1–N17_Å": 2.66, "bonded": "Co to 5 Co; N to 2 Co (×2); C to 1 Co (×2); N to 1 Co (×2); C to 2 Co"}, "after": {"eV_against_the_top_on_the_structures_mesh": -0.14, "parting_Co1–N17_Å": 3.23, "bonded": "Co to 5 Co; N to 2 Co (×2); C to 1 Co (×2); N to 1 Co (×2); C to 2 Co"}}, "at_the_top": {"bonds_to_the_slab_Å": {"Co1–Co(l)": [2.29, 2.38, 2.41, 2.41, 2.7], "N12–Co(l)": [1.94, 1.97], "C13–Co(l)": [2.03], "N17–Co(l)": [1.95], "N38–Co(l)": [2.01], "C39–Co(l)": [1.99], "C41–Co(l)": [2.05, 2.28], "N43–Co(l)": [2.03, 2.05]}, "own_bonds_Å": {"C2–C6": 1.52, "C6–C8": 1.53, "C6–N12": 1.49, "N12–C13": 1.44, "C13–C15": 1.45, "C15–N17": 1.34, "N17–C18": 1.49, "C18–C20": 1.53, "C18–C24": 1.53, "C28–C32": 1.53, "C32–C34": 1.52, "Co1–N38": 1.97, "C32–N38": 1.5, "N38–C39": 1.41, "C39–C41": 1.48, "C41–N43": 1.46, "N43–C44": 1.51, "C44–C46": 1.52, "C44–C50": 1.53}, "bader_charge_e": -1.44, "bader_charges_e": {"Co1": 0.38, "C2": 0.01, "C6": 0.33, "C8": 0.01, "N12": -1.02, "C13": 0.18, "C15": 0.44, "N17": -1.09, "C18": 0.33, "C20": 0.02, "C24": 0.0, "C28": 0.02, "C32": 0.32, "C34": 0.01, "N38": -1.03, "C39": 0.22, "C41": 0.1, "N43": -0.97, "C44": 0.3, "C46": 0.01, "C50": 0.02}, "work_function_eV": {"the_layer_alone": 5.01, "with_it": 3.61}, "moment_of_the_cell_μB": {"the_layer_alone": 54.99, "with_it": 52.13}, "wavenumbers_cm-1": "98i 66 70 73 79 88 89 96 98 102 113 117 130 140 153 161 167 168 189 194 199 202 207 217 221 229 236 251 252 269 275 278 280 298 345 360 367 386 387 396 408 425 432 443 480 488 497 522 544 571 578 664 669 691 780 787 807 817 825 850 863 877 882 885 896 897 901 906 914 916 923 929 935 936 969 1026 1068 1082 1092 1094 1098 1099 1112 1120 1129 1131 1143 1149 1154 1171 1248 1257 1274 1276 1287 1289 1298 1300 1308 1313 1324 1330 1336 1337 1339 1347 1352 1352 1355 1362 1383 1403 1410 1413 1415 1416 1417 1421 1426 1433 1435 1437 1440 1441 1446 1449 1454 2742 2786 2811 2863 2869 2872 2889 2896 2913 2922 2928 2930 2933 2935 2942 2944 2957 2959 2968 2975 2995 2996 3000 3000 3001 3004 3005 3008 3010 3012 3017 3033", "structure_Å": "Co1 0.00 0.00 3.26; C2 3.34 -3.21 4.91; H3 4.19 -3.81 4.53; H4 2.49 -3.38 4.23; H5 3.07 -3.58 5.91; C6 3.71 -1.74 4.98; H7 2.89 -1.18 5.46; C8 4.98 -1.55 5.81; H9 5.84 -2.02 5.30; H10 4.86 -2.03 6.79; H11 5.21 -0.49 5.99; N12 3.87 -1.17 3.61; C13 4.33 0.20 3.56; H14 5.36 0.36 3.91; C15 3.48 1.30 3.98; H16 4.05 2.18 4.31; N17 2.15 1.33 4.11; C18 1.58 2.33 5.06; H19 0.57 2.52 4.69; C20 1.50 1.66 6.44; H21 0.95 0.71 6.39; H22 1.00 2.33 7.16; H23 2.51 1.45 6.81; C24 2.31 3.66 5.14; H25 1.69 4.38 5.69; H26 2.49 4.08 4.13; H27 3.28 3.60 5.66; C28 -1.73 -1.24 6.54; H29 -2.72 -0.77 6.54; H30 -1.72 -1.99 7.35; H31 -0.98 -0.48 6.77; C32 -1.42 -1.93 5.21; H33 -2.17 -2.73 5.03; C34 -0.04 -2.57 5.26; H35 0.74 -1.80 5.36; H36 0.17 -3.14 4.34; H37 0.04 -3.26 6.12; N38 -1.51 -0.97 4.07; C39 -2.84 -0.51 3.88; H40 -3.58 -1.06 4.48; C41 -3.30 0.86 3.56; H42 -4.17 1.11 4.22; N43 -2.47 2.03 3.30; C44 -2.48 2.98 4.47; H45 -1.74 3.77 4.19; C46 -3.81 3.68 4.75; H47 -4.60 2.98 5.06; H48 -4.19 4.21 3.86; H49 -3.67 4.42 5.56; C50 -1.99 2.28 5.74; H51 -2.79 1.67 6.19; H52 -1.15 1.62 5.53; H53 -1.68 3.03 6.49; Co(l) -0.68 2.09 2.34; Co(l) -1.73 0.40 1.23; Co(l) 1.75 1.26 2.20; Co(l) 0.44 -0.55 1.09; Co(l) -1.27 -1.78 2.25; Co(l) 2.55 -1.08 2.16; Co(l) 4.94 -1.93 2.19; Co(l) 4.28 0.49 1.55; Co(l) -3.62 -0.84 2.09; Co(l) -4.64 1.35 2.10; Co(l) -2.82 2.71 1.40"}}, "notes": ["Co(iPr-dad)2* is bound differently on the clean face (H to 1 Co; N to 1 Si; C to 1 Co), so the two faces' values are of unlike states.", "The two faces' tops are bound in unlike ways, so their difference includes a change of path.", "Where a top lies below the reactants or the products, the barrier is only the rise to the higher of those."], "doubts": ["Some of these results are doubtful; see the notes after them."], "notes_on_the_results": {"doubts": ["Co(iPr-dad)2* has a moment, but r²SCAN+rVV10 would make the whole slab a magnet. So that method ran without spin, and its energy includes rev-vdW-DF2's change with spin, of -5.19 eV.", "Co(iPr-dad)2* has a moment in RPBE that differs from rev-vdW-DF2's by over 2 μB, so that energy may include the slab's own magnetism.", "Co(iPr-dad)2* on the clean face has a moment, but r²SCAN+rVV10 would make the whole slab a magnet. So that method ran without spin, and its energy includes rev-vdW-DF2's change with spin, of -0.00 eV.", "The top has a moment, but r²SCAN+rVV10 would make the whole slab a magnet. So that method ran without spin, and its energy includes rev-vdW-DF2's change with spin, of -5.28 eV.", "The top has a moment in RPBE that differs from rev-vdW-DF2's by over 2 μB, so that energy may include the slab's own magnetism.", "The layer alone has a moment, but r²SCAN+rVV10 would make the whole slab a magnet. So that method ran without spin, and its energy includes rev-vdW-DF2's change with spin, of -6.51 eV.", "The clean face's top has a moment, but r²SCAN+rVV10 would make the whole slab a magnet. So that method ran without spin, and its energy includes rev-vdW-DF2's change with spin, of -0.00 eV."]}, "run_times": ["a search for a fragment's layers with the learned potential PET-MAD (165 atoms): 9,446 s on 16 vCPUs (AMD EPYC).", "anneals by molecular dynamics, and relaxations with a learned potential, and not DFT (160 atoms): 124 s on one shared H100.", "relaxations with a learned potential, and not DFT (160 atoms): 2 s on one shared H100.", "rev-vdW-DF2 relaxation of a slab in our DFT code, 4 runs (160 atoms): 483 to 549 s each on 16 vCPUs (AMD EPYC).", "rev-vdW-DF2 single point on a slab in our DFT code, with a search for lower electronic states, 6 runs (160 to 213 atoms): 92 to 2,603 s each on 16 vCPUs (AMD EPYC, AMD EPYC 9755, Intel Xeon).", "a search for a fragment's poses with the learned potential PET-MAD (213 atoms): 4,424 s on 16 vCPUs (Intel Xeon).", "a search for a step's saddles with the learned potential PET-MAD, 2 runs (213 atoms): 7,601 to 10,753 s each on 16 vCPUs (AMD EPYC).", "rev-vdW-DF2 search for a saddle and its ends in our DFT code, with the learned potential PET-MAD choosing the steps, 2 runs (213 atoms): 19,205 to 26,846 s each on 16 vCPUs (Intel Xeon).", "r²SCAN+rVV10 single point on a slab in our DFT code, with a search for lower electronic states, 2 runs (160 to 213 atoms): 490 to 794 s each on 16 vCPUs (AMD EPYC, AMD EPYC 9755).", "optB88-vdW single point on a slab in our DFT code, with a search for lower electronic states, 2 runs (160 to 213 atoms): 2,169 to 3,978 s each on 16 vCPUs (AMD EPYC, AMD EPYC 9755).", "RPBE single point on a slab in our DFT code, with a search for lower electronic states, 2 runs (160 to 213 atoms): 1,068 to 2,152 s each on 16 vCPUs (AMD EPYC, AMD EPYC 9755).", "rev-vdW-DF2 force constants of an adsorbate by finite differences in our DFT code, 9 runs (213 atoms): 2,958 to 8,140 s each on 16 vCPUs (AMD EPYC, AMD EPYC 9755, Intel Xeon 6975P-C)."]}